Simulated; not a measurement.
{"formula": "Na2Li2TiS4", "space_group": "I-42m", "property": "relaxed structure and formation energy", "method": {"name": "r²SCAN", "program": "dft", "known_error": "On compounds other than oxides and halides in our tests, it missed measured formation enthalpies by 0.06 eV per atom and volumes by 1.6% on average. Its competing phases and elements may have used any of our builds. Put on one zero, their energies agreed within 0.13 meV per atom in nine of ten, but about one magnetic run in fifty ended in another state."}, "notes": ["A learned potential took the relaxation's first steps, and DFT finished it. No distortion of lower symmetry was looked for, except any that an order of spins or orbitals brings, so the crystal may be unstable against one.", "The hull is built from a list of measured and predicted phases of these elements, in the same method. Most of those were relaxed by a learned potential and then loosely by DFT, which in a few left the potential's cell as it was.", "In our tests the cohesive energies of 22 transition metals missed by 0.4 eV per atom on average, and a compound carries its elements' errors in proportion.", "Our list of phases has no other structure of this formula, so none was compared.", "The gap in r²SCAN is typically 20 to 30% too narrow, by our tests."], "structure": {"cell": {"a": 6.042, "c": 11.985}, "sites": [["Na", "4e", 0, 0, 0.2838], ["Li", "4c", 0, 0.5, 0], ["Ti", "2a", 0, 0, 0], ["S", "8i", 0.2186, 0.2186, 0.1047]], "relaxed_in": "r²SCAN", "before_relaxation": {"source": "a calculated one, made by putting other elements into a structure from the Materials Project or the Crystallography Open Database and relaxing it with the learned potential PET-OMat", "space_group": "I-42m", "cell": {"a": 6.058, "c": 12.104}, "sites": [["Na", "4e", 0, 0, 0.2827], ["Li", "4c", 0, 0.5, 0], ["Ti", "2a", 0, 0, 0], ["S", "8i", 0.2194, 0.2194, 0.1036]]}}, "values": {"formation_energy_eV_per_atom": -1.491, "energy_above_hull_meV_per_atom": 24, "cohesive_energy_eV_per_atom": 3.91, "band_gap_eV": 2.96, "gap_is_direct": false, "least_direct_gap_eV": 3.16, "density_g_per_cm3": 1.79, "volume_Å3_per_atom": 24.31, "magnetic_order": "none", "dimensions_of_bonding": 3, "is_polar": false, "nearest_neighbours_Å": {"Ti–S": 2.25, "Li–S": 2.49, "Na–S": 2.75}, "neighbours": {"Na": "4 S (2 at 2.75 and 2 at 2.84 Å) [NaS₄, with angles of 82, 111 and 122°]", "Li": "4 S at 2.49 Å [LiS₄ tetrahedron, angles 94 to 120°]", "Ti": "4 S at 2.25 Å [TiS₄ tetrahedron]", "S": "1 Ti at 2.25 Å, 2 Li at 2.49 Å and 2 Na at 2.75 and 2.84 Å"}, "shortest_distances_of_other_pairs_Å": {"Li–Ti": 3.02, "Na–Ti": 3.4, "Na–Li": 3.98}, "lowest_mixture_of_other_formulas": [{"formula": "Na5Li3Ti2S8", "space_group": "C2/c", "share_of_atoms": 0.8, "formation_energy_eV_per_atom": -1.508, "structure_is_from": "the Materials Project"}, {"formula": "Li2TiS3", "space_group": "C2/m", "share_of_atoms": 0.133, "formation_energy_eV_per_atom": -1.552, "structure_is_from": "Alexandria"}, {"formula": "Li2S", "space_group": "Fm-3m", "share_of_atoms": 0.067, "formation_energy_eV_per_atom": -1.511, "structure_is_from": "the Materials Project"}], "energy_above_that_mixture_meV_per_atom": 24}, "notes_on_the_results": {"notes": ["Through its 4 S, Na shares an edge with 1 Ti, and corners with 4 Na (Na–S–Na 102°), 8 Li and 2 Ti. Through its 4 S, Li shares edges with 2 Ti, and corners with 8 Na and 4 Li (Li–S–Li 118°). Through its 4 S, Ti shares edges with 2 Na and 4 Li, and corners with 4 Na.", "The formation energy is relative to bcc Na, bcc Li, ω-Ti (lower in r²SCAN than its usual form) and orthorhombic S₈.", "No moments survive from a start with parallel spins.", "The band gap is indirect, from a point near k = (0.49, 0, 0.04) to the zone-boundary point k = (0, 0, 1). The least direct gap lies at a point near k = (0.55, 0, 0). Here k is in the reciprocal axes of the conventional cell."]}, "run_times": {"relaxation_and_ground_state": ["The learned potential PET-MAD, first guess at the structure, which DFT may not use (9 atoms): 20 s on 4 vCPUs (Intel Xeon).", "r²SCAN single point, 2 runs (9 atoms): 10 s (200 k-points) and 12 s (75 k-points, spin-polarised) on 4 vCPUs (Intel Xeon).", "r²SCAN relaxation (9 atoms, 75 k-points, 5 steps): 14 s on 4 vCPUs (Intel Xeon).", "r²SCAN single point with band energies, 3 runs (9 atoms, 75 k-points): from 13 s (bands at 50 k-points) to 14 s (bands at 54 k-points) on 4 vCPUs (Intel Xeon), summing to 40 s.", "Together these used 6.4 vCPU-minutes."]}}